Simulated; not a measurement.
{"formula": "Y4MgRh3O12", "space_group": "P-1", "property": "barrier to an atom's migration", "of": {"atom": "O", "mechanism": "vacancy", "path": "the easiest that leads in all three directions"}, "method": {"name": "r²SCAN in a supercell, on paths from nudged elastic bands in the learned potential PET-OMat", "program": "The DFT code, with UPET 0.3.1 and ASE 3.30 for the paths", "known_error": ""}, "notes": ["The barrier is the least energy, above the lowest form of one isolated vacancy, at which the hops that were found join into one network in three directions. The energy to make the vacancy, its binding to other defects, and zero-point motion are left out.", "The supercell has 80 atoms and repeats every 10.5 Å, with the crystal's lattice held. The vacancy is neutral, since the crystal comes out as a metal. If the real one has a gap, its vacancy may be charged, and have another barrier.", "The potential's own figures come from structures that the learned potential PET-OMat relaxed and DFT didn't. The potential was trained on PBE.", "The limiting hop is that of DFT's path, and needn't be the one that sets the potential's own barrier.", "An element's sites are numbered in the order in which the structure lists them.", "The search follows a limited number of forms and hops, and can miss a lower path.", "Fixed settings of the search for hops, unless a run says otherwise: BFGS relaxes the defect's forms to 0.015 eV/Å or for 150 steps, whichever comes first. Each hop is first relaxed halfway along, in up to 5 of the roomiest ways past the atoms in between. Only hops that may bear on a barrier, and a few more, get a band, by one of those ways. Another way gets one only if its middle lies below that band's top, so a lower way can be missed. A band starts with 5 to 9 images between its ends, and has springs of 1 eV/Å² and the improved tangent. FIRE moves it to 0.3 eV/Å or for 25 steps, and then, with its top image climbing and looser limits for the others, to 0.04 eV/Å or for 80 steps. A band that passes a resting place is split there. A top image that hasn't settled is then moved on its own, by BFGS. A hop is given up if its ends relax to other places, if over 0.12 eV/Å is left on its top image, or if an atom jumps over 2.2 Å between images. In a larger cell BFGS relaxes each form and saddle to 0.01 eV/Å or for 110 steps, with a saddle kept from moving along its unstable mode, or along its band if none is found. It counts as lost there if its fastest atom's distance to one of its 4 nearest neighbours changes by over 0.3 Å. Any band still running 120 minutes into the search is stopped, and so is any relaxation at 180 minutes.", "Fixed settings of the denser bands in PET-OMat: up to 12 hops that still have no saddle, and may decide the easiest path or the barrier that was asked for, get such bands from two starts, and keep the lower. Those have 7 to 35 images between their ends, whatever number the run has set, and springs of 5 eV/Å². FIRE moves them whole for up to 250 steps, and only then do their top images climb, by BFGS. They are given up 220 minutes into the search, and in this potential the search's other two limits on time are 180 minutes longer than usual.", "Fixed settings of DFT's correction of a hop: it takes up to 10 quasi-Newton steps, which start from the potential's force constants and move no atom over 0.2 Å. They end once the next is predicted to change the energy by under 0.02 eV, or 0.06 after the last that is allowed, and that change is added. A saddle whose first forces reach 0.15 eV/Å (rms) is also tested by a step off it, if any step is left.", "The remaining notes are on the crystal's structure and ground state.", "Without a U, r²SCAN can turn an insulating oxide or halide with moments into a metal.", "r²SCAN can give a metal moments that are too large, or that the real one lacks, and can choose the wrong order."], "caution": "Some of these results are doubtful; see the notes after them.", "structure": {"cell": {"a": 5.251, "b": 5.691, "c": 7.605, "alpha": 89.88, "beta": 90.47, "gamma": 90.66}, "sites": [["Y", "2i", 0.0276, 0.4202, 0.7599], ["Y", "2i", 0.4787, 0.9255, 0.7589], ["Mg", "1a", 0, 0, 0], ["Rh", "1b", 0, 0, 0.5], ["Rh", "1e", 0.5, 0.5, 0], ["Rh", "1h", 0.5, 0.5, 0.5], ["O", "2i", 0.1202, 0.9537, 0.2523], ["O", "2i", 0.1854, 0.6914, 0.9473], ["O", "2i", 0.1871, 0.6953, 0.5679], ["O", "2i", 0.3156, 0.1942, 0.5639], ["O", "2i", 0.3182, 0.1922, 0.9441], ["O", "2i", 0.3741, 0.4518, 0.2494]], "relaxed_in": "r²SCAN", "starting_structure": "a guess, made by putting other elements into another crystal's structure, and relaxing or resizing it with learned potentials"}, "values": {"barrier_in_all_three_directions_eV": 1.42, "hops_calculated_in_DFT": [{"between": "O1 and O5", "length_Å": 2.85, "saddle_above_the_lowest_form_eV": 1.0}, {"between": "O2 and O2", "length_Å": 3.02, "saddle_above_the_lowest_form_eV": 1.03}, {"between": "O2 and O1", "length_Å": 2.79, "saddle_above_the_lowest_form_eV": 1.08}, {"between": "O1 and O3", "length_Å": 2.83, "saddle_above_the_lowest_form_eV": 1.18}, {"between": "O2 and O3", "length_Å": 2.89, "direction": "along c", "saddle_above_the_lowest_form_eV": 1.4}, {"between": "O2 and O1", "length_Å": 3.0, "saddle_above_the_lowest_form_eV": 1.42}, {"between": "O6 and O4", "length_Å": 2.82, "saddle_above_the_lowest_form_eV": 2.02}], "energy_above_the_lowest_form_eV": {"O2": 0.0, "O1": 0.14, "O5": 0.19, "O3": 0.22, "O6": 0.34, "O4": 0.37}, "neighbours_of_the_moving_atom": {"at_the_limiting_saddle": "1 Mg at 1.95 Å and 2 Y at 2.32 Å", "nearest_other_atom_there": "Rh at 2.39 Å", "nearest_Mg_there_had_they_not_moved": "1.84 Å", "nearest_Mg_when_it_is_on_its_lattice_site": "1 at 2.03 Å"}, "by_the_learned_potential_alone": {"barrier_in_all_three_directions_without_size_correction_eV": 1.46, "energies_along_the_limiting_hop_without_size_correction_eV": [0.04, 0.39, 0.96, 1.32, 1.43, 0.53, 0.1], "limiting_hop_bows_by_Å": 0.5}}, "ground_state": {"method": "r²SCAN", "program": "dft", "energy_above_hull_meV_per_atom": 10, "magnetic_order": "ferromagnetic", "kind_of_order_is_decided_in_this_method": false}, "notes_on_the_results": {"notes": ["As the potential relaxes it in this supercell, without DFT, the vacancy is lowest at O6. It is as low at O4, 0.04 eV higher at O2, 0.05 eV higher at O3 and 0.10 eV higher at O1.", "The potential's figures are counted from its own lowest form, which it puts 0.04 eV below the one that is lowest in r²SCAN.", "The path also needs 1 other kind of hop, with a lower saddle, which this calculation left to the potential.", "The barrier isn't corrected for the strain between the defect and its periodic copies, which is often worth 0.1 eV. The potential's correction, from a cell of 320 atoms (15.4 Å), wasn't applied, since the potential misses r²SCAN's energy for a form or saddle here by over 0.2 eV. The potential's own barrier is about the same in both cells, at 1.46 and 1.43 eV.", "The supercell's net moment is 2.0 μB with the vacancy at rest, and 2.0 at the saddle. Each was started from one pattern of spins, and other states of the spins or orbitals, which weren't searched, could shift the barrier.", "On the potential's vacancy and saddle, r²SCAN found forces of 0.10 eV/Å (rms). Relaxing them in r²SCAN moved atoms by up to 0.07 Å. That took 1 step for the vacancy and 1 step for the saddle.", "Of 52 candidate hops, the potential has a finished band for 22. The search dropped 9 of the 52 beforehand, for lying over about 5 eV halfway or for sliding to another resting place. With no correction for the cell's size, it has the limiting hop's top at 1.43 eV. The lowest hops that this calculation left to the potential are one from O2 to O5, of 2.80 Å, with its top at 0.86 eV; one from O2 to O5, of 2.86 Å, at 1.22 eV; one from O2 to O5, of 2.93 Å, at 1.41 eV. Those with no finished band include one from O3 to O4, of 2.91 Å, whose roughly relaxed middle lies at 1.98 eV.", "The easiest path, which crosses the crystal along a, takes 1.08 eV, by a calculation that rests partly on structures which only the potential relaxed.", "To the potential this lattice is squeezed, with a mean pressure of 4.0 GPa, which can shift its own values. PET-OMat takes no spins as input, and learned mostly from parallel ones.", "In the supercell the potential has 1.13 eV for the saddle that limits its own easiest path, and on the same structures, with no atom moved, a second potential, MACE-MPA-0, has 1.20 eV.", "The remaining notes are on the crystal's structure and ground state.", "The magnetic order is undecided, since the lowest states are too close to rank with confidence.", "The ground state's Fermi level lies about 0.2 eV below a gap of about 0.9 eV, with 1 hole between them for every 20 atoms."]}, "run_times": {"this_property": ["The learned potential PET-OMat, relaxations and nudged elastic bands for a vacancy's hops, then single points of the smaller cell in MACE-MPA-0 (79 atoms, at least 22 paths, minima and saddles relaxed again with 319 atoms): 22 min on 16 vCPUs (AMD EPYC).", "The learned potential PET-OMat, finite-difference Hessian to precondition DFT's steps, 13 runs (79 atoms): 43 to 83 s each on 4 vCPUs, summing to 12 min.", "r²SCAN single point, 28 runs (79 atoms, 4×4×4 k-mesh, spin-polarised): 3.8 to 15 min each on 16 vCPUs, summing to 4.4 h.", "Together these used 77 vCPU-hours."]}}